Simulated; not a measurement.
{"formula": "Cu2HgSiS4", "space_group": "Pmn2_1", "property": "point defect", "of": {"defect": "S vacancy", "site": ["S", "2a", 0, 0.3576, 0.0893]}, "method": {"name": "r²SCAN supercell at one k-point, searched from several starting structures in PBEsol, corrected for its size, and set against HSE06's band edges", "program": "VASP 6.6.1, with our DFT code for the band edges and the permittivity, and pydefect 0.10.1 for the correction", "known_error": "Seven anion vacancies' levels were 0.6 eV from measured ones on average; formation energies were 0.5 eV off for Schottky and Frenkel pairs, nearly all in halides, and a like calculation of neutral oxygen vacancies was 0.8 eV off."}, "notes": ["The remaining notes are on the crystal's structure and ground state.", "r²SCAN puts Cu's and Ag's filled d levels too high, so such a compound's gap is typically 0.6 to 1.1 eV too narrow, and can close."], "caution": "Some of these results are doubtful; see the notes after them.", "structure": {"cell": {"a": 7.609, "b": 6.447, "c": 6.266}, "sites": [["Cu", "4b", 0.2489, 0.1734, 0], ["Hg", "2a", 0, 0.3478, 0.4948], ["Si", "2a", 0, 0.6813, 0.0055], ["S", "2a", 0, 0.3576, 0.0893], ["S", "2a", 0, 0.7116, 0.6647], ["S", "4b", 0.2228, 0.8407, 0.1362]], "relaxed_in": "r²SCAN", "starting_structure": "a calculated one from the Materials Project"}, "values": {"host_band_gap_eV": 1.64, "stable_charges": [0, -1], "transition_levels": [{"charges": "0/-1", "above_valence_band_eV": 1.53, "below_conduction_band_eV": 0.11}], "formation_energy_with_fermi_level_at_valence_band_top_eV": {"0": 1.33, "-1": 2.85, "-2": 4.69}, "formation_energy_with_fermi_level_in_mid_gap_eV": 1.33, "growth_for_these_energies": {"favours_the_defect": "most", "chemical_potentials_from_elements_at_0_K_eV": {"S": -0.5}, "in_equilibrium_with": ["elemental Hg", "solid SiS₂ from the Materials Project", "solid Cu₃SiS₄ from Alexandria"]}, "opposite_growth": {"chemical_potentials_from_elements_at_0_K_eV": {"S": -0.44}, "in_equilibrium_with": ["solid HgS from the Materials Project", "solid SiS₂ from the Materials Project", "solid Cu₃SiS₄ from Alexandria"], "adds_to_formation_energy_eV": 0.07}, "unpaired_electrons": {"0": 0, "-1": 1}}, "ground_state": {"method": "r²SCAN", "program": "our DFT code", "energy_above_hull_meV_per_atom": 0, "magnetic_order": "none"}, "notes_on_the_results": {"notes": ["Charges from +2 to −4 were calculated, in a supercell of 64 atoms whose images lie 11.8 Å apart. There, at one mean-value k-point, away from Γ, VASP relaxed 22 defect structures with PBEsol, and then, with r²SCAN, the best at each charge that the defect held. A relaxation stops, often at its first step in the second functional, once it is predicted to gain under 4 meV more in the first or 8 meV in the second, and that gain is counted. One that runs out of steps may have up to 50 meV left. The size correction (after Kumagai and Oba) uses a static permittivity of 10.2 to 15.0 by axis. Of three sites it is on the one that is lowest at a charge of +2, by 0.29 and 0.35 eV in PBEsol. Its other charges were started only there, and on another site its levels may differ.", "Aligned by the mean electrostatic potential, HSE06's valence-band top lies 0.72 eV below r²SCAN's, and its conduction-band bottom 0.17 eV above r²SCAN's, whose gap is 0.75 eV with the supercell's settings. These values leave out spin–orbit coupling, which hardly changes the ground state's gap. Unless it is said below, a deep level stays put while those edges move, so its depth changes by that edge's shift.", "At a charge of 0, one Hg atom nearby moves 2.3 Å, into the empty site, and then has 1 Si at 2.60 Å and 2 Cu at 2.74 Å. At a charge of −1, with one unpaired electron and 46% of the atoms' spin on one Si and one Hg, one Hg atom nearby moves 2.2 Å, into the empty site, and then has 1 Si at 2.63 Å and 2 Cu at 2.70 Å.", "At a charge of −2 it or the atoms near it can rearrange, but the best such structure that was found misses being stable by 0.20 eV where it comes nearest: one Hg atom nearby moves 1.5 Å towards the site, and then has 2 Cu at 2.63 to 2.73 Å and 2 S at 3.02 to 3.16 Å.", "With the Fermi level at the valence-band top, the formation energy is 7.26 eV at a charge of −3 and 9.19 eV at −4. By these runs those charges are never stable, and in a larger cell the defect may not keep them.", "The level (0/−1) lies inside r²SCAN's own conduction band, and would leave the gap if it moved with that edge to HSE06's. The level (0/−1) lies so near the conduction-band bottom that the charge −1 may not be stable. At a charge of 0 and −1 it has in effect become Hg on S's site beside a vacancy of Hg. No barrier to that change was calculated, so a plain vacancy may persist, with other levels. Only the nearest neighbours are listed, so longer bonds may be left out."]}, "run_times": {"this_property": ["Our DFT code, r²SCAN single point (16 atoms, 36 k-points): 13 s on 4 vCPUs (AMD EPYC).", "Our DFT code, HSE06 single point with band energies (16 atoms, 54 k-points, bands at 2 k-points): 2.4 min on 16 vCPUs (AMD EPYC).", "Our DFT code, r²SCAN single point with band energies (16 atoms, 64 k-points, bands at 4 k-points): 13 s on 4 vCPUs (AMD EPYC).", "Our DFT code, r²SCAN DFPT Γ-point phonons, permittivity and Born charges with their ground state (16 atoms, 120 k-points, 504-point k-mesh for the density and further k-points of its own for the field's response): 3.1 min on 16 vCPUs (AMD EPYC).", "pydefect, finite-size charge corrections, 22 runs: 2 s each on 4 vCPUs (Intel Xeon), summing to 44 s.", "Its runs, timed or not, include those on the perfect crystal, and any on an element, but not those behind its hull of competing phases."]}}